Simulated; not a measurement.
{"formula": "C5H13ClN2O2", "space_group": "P2_1", "property": "band gap", "method": {"name": "HSE06, without phonons or spin–orbit coupling, but for the values that name the coupling", "program": "dft", "known_error": "In our tests on crystals of molecules or rare-gas atoms, HSE06's gap was 2 to 4.6 eV narrower than our G₀W₀'s and 3.8 narrower than one measured band gap, though 0.3 above one edge of absorption."}, "structure": {"cell": {"a": 4.952, "b": 7.889, "c": 9.883, "beta": 96.97}, "sites": [["C", "2a", 0.0234, 0, 0.2423], ["C", "2a", 0.076, 0.2134, 0.5022], ["C", "2a", 0.1374, 0.8447, 0.1794], ["C", "2a", 0.1614, 0.274, 0.366], ["C", "2a", 0.2531, 0.1225, 0.287], ["H", "2a", 0.0082, 0.8394, 0.6933], ["H", "2a", 0.0083, 0.6089, 0.1083], ["H", "2a", 0.079, 0.4618, 0.6707], ["H", "2a", 0.13, 0.5608, 0.8311], ["H", "2a", 0.1647, 0.1834, 0.7667], ["H", "2a", 0.2275, 0.2616, 0.9271], ["H", "2a", 0.2244, 0.8749, 0.086], ["H", "2a", 0.2948, 0.7855, 0.2509], ["H", "2a", 0.3367, 0.5063, 0.4347], ["H", "2a", 0.341, 0.1702, 0.198], ["H", "2a", 0.4165, 0.0575, 0.3516], ["H", "2a", 0.4424, 0.8364, 0.5559], ["H", "2a", 0.4446, 0.4299, 0.2941], ["O", "2a", 0.1755, 0.6925, 0.4936], ["O", "2a", 0.2616, 0.1825, 0.5966], ["N", "2a", 0.0785, 0.2153, 0.8544], ["N", "2a", 0.3917, 0.3953, 0.3888], ["Cl", "2a", 0.403, 0.468, 0.0772]], "relaxed_in": "r²SCAN+rVV10", "starting_structure": "a measured one from the Crystallography Open Database"}, "values": {"band_gap_eV": 6.68, "gap_type": "direct", "valence_top_at": "Γ", "conduction_bottom_at": "Γ", "least_direct_gap_eV": 6.68, "band_gap_with_spin_orbit_eV": 6.67}, "ground_state": {"method": "r²SCAN+rVV10", "program": "dft", "energy_above_hull_meV_per_atom": 81, "band_gap_eV": 5.5, "magnetic_order": "none"}, "notes_on_the_results": {"notes": ["The gap with spin–orbit coupling is HSE06's, less the 0.01 eV that the coupling takes from the gap in r²SCAN on this structure."]}, "run_times": {"this_property": ["HSE06 single point with band energies (46 atoms, 16 k-points, bands at 6 k-points): 26 s on 16 vCPUs (Intel Xeon).", "r²SCAN single point, 2 runs (46 atoms): 9 s (30 k-points) and 16 s (108 k-points) on 16 vCPUs (AMD EPYC).", "r²SCAN single point with band energies, 3 runs (46 atoms, 30 k-points): from 11 s (bands at 12 k-points) to 19 s (bands at 74 k-points) on 16 vCPUs (AMD EPYC), summing to 47 s.", "r²SCAN+SOC single point with band energies (46 atoms, 30 k-points, with a search for the band edges over many further k-points): 78 s on 16 vCPUs (AMD EPYC).", "Together these used 47 vCPU-minutes.", "Of these, the runs added for a study of the band edges with spin–orbit coupling (methods run: r²SCAN, r²SCAN+SOC) used 40 vCPU-minutes.", "A calculation may also rest on runs that weren't added for it."]}}